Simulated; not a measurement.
{"formula": "Li3Cu2Br6", "space_group": "R-3m", "property": "relaxed structure and formation energy", "method": {"name": "r²SCAN+rVV10", "program": "dft", "known_error": "On layered crystals in our tests, it missed measured formation enthalpies by 0.08 eV per atom and volumes by 1.9% on average. Its competing phases and elements may have used any of our builds. Put on one zero, their energies agreed within 0.13 meV per atom in nine of ten, but about one magnetic run in fifty ended in another state."}, "notes": ["A learned potential took the relaxation's first steps, and DFT finished it. No distortion of lower symmetry was looked for, except any that an order of spins or orbitals brings, so the crystal may be unstable against one.", "The hull is built from a list of measured and predicted phases of these elements, in the same method. Most of those were relaxed by a learned potential and then loosely by DFT, which in a few left the potential's cell as it was.", "In our tests the cohesive energies of 22 transition metals missed by 0.4 eV per atom on average, and a compound carries its elements' errors in proportion.", "The states at the Fermi level are averaged over about 0.1 eV.", "A label such as Li1 counts that element's sites, in the structure's order.", "The formation energy is relative to bcc Li, fcc Cu and solid Br₂.", "Our list of phases has no other structure of this formula, so none was compared.", "r²SCAN binds monovalent Cu in halides too weakly against divalent Cu and the metal, by 0.3 to 0.5 eV for each Cu atom in our tests against measurement. So it makes the real CuCl, CuBr and CuI unstable, and halides with less Cu too stable.", "Without a U, r²SCAN+rVV10 can turn an insulating oxide or halide with moments into a metal.", "r²SCAN+rVV10 can give a metal moments that are too large, or that the real one lacks, and can choose the wrong order."], "caution": "Some of these results are doubtful; see the notes after them.", "structure": {"cell": {"a": 3.797, "c": 55.719}, "sites": [["Li", "3a", 0, 0, 0], ["Li", "6c", 0, 0, 0.2767], ["Cu", "6c", 0, 0, 0.4511], ["Br", "6c", 0, 0, 0.0852], ["Br", "6c", 0, 0, 0.1952], ["Br", "6c", 0, 0, 0.3617]], "relaxed_in": "r²SCAN+rVV10", "before_relaxation": {"source": "a calculated one from the Alexandria database", "space_group": "R-3m", "cell": {"a": 3.855, "c": 57.943}, "sites": [["Li", "3a", 0, 0, 0], ["Li", "6c", 0, 0, 0.2782], ["Cu", "6c", 0, 0, 0.4483], ["Br", "6c", 0, 0, 0.0829], ["Br", "6c", 0, 0, 0.1991], ["Br", "6c", 0, 0, 0.3609]]}}, "values": {"formation_energy_eV_per_atom": -1.087, "energy_above_hull_meV_per_atom": 46, "cohesive_energy_eV_per_atom": 3.09, "band_gap_eV": 0.0, "states_at_fermi_level_per_eV_per_atom": 0.57, "unenhanced_sommerfeld_coefficient_mJ_per_K2_per_mol_of_atoms": 1.34, "density_g_per_cm3": 4.49, "volume_Å3_per_atom": 21.08, "magnetic_order": "ferromagnetic", "kind_of_order_is_decided_in_this_method": false, "net_moment_μB_per_formula_unit": 1.0, "dimensions_of_bonding": 2, "is_polar": false, "nearest_neighbours_Å": {"Cu–Br": 2.47, "Li–Br": 2.7}, "neighbours": {"Li1": "6 Br at 2.70 Å [LiBr₆ octahedron]", "Li2": "6 Br (3 at 2.70 and 3 at 2.71 Å) [LiBr₆ octahedron]", "Cu": "6 Br (3 at 2.47 and 3 at 2.85 Å) [CuBr₆ octahedron, uneven bonds, angles 84 to 101°]", "Br1": "3 Li at 2.71 Å and 3 Cu at 2.85 Å", "Br2": "3 Cu at 2.47 Å", "Br3": "6 Li at 2.70 Å"}, "shortest_distances_of_other_pairs_Å": {"Li–Li": 3.8, "Cu–Cu": 3.8}, "lowest_mixture_of_other_formulas": [{"formula": "LiBr", "space_group": "Fm-3m", "share_of_atoms": 0.545, "formation_energy_eV_per_atom": -1.736, "structure_is_from": "the Materials Project"}, {"formula": "Cu3Br4", "space_group": "P-43m", "share_of_atoms": 0.318, "formation_energy_eV_per_atom": -0.405, "structure_is_from": "OQMD"}, {"formula": "CuBr2", "space_group": "C2/m", "share_of_atoms": 0.136, "formation_energy_eV_per_atom": -0.422, "structure_is_from": "the Materials Project"}], "energy_above_that_mixture_meV_per_atom": 46}, "notes_on_the_results": {"notes": ["Through its 6 Br, Li1 shares edges with 12 Li, and corners with 6 Li (Li–Br–Li 180°). Through its 6 Br, Li2 shares edges with 9 Li and 3 Cu, and corners with 3 Li (Li–Br–Li 180°) and 3 Cu. Through its 6 Br, Cu shares edges with 3 Li and 6 Cu, and corners with 3 Li.", "The strongest bonds, judged by their lengths, form layers, and the shortest contact between those is Br–Br at 3.87 Å.", "The magnetic order is undecided, since the lowest states are too close to rank with confidence.", "The Cu ions lie on a symmetry axis and, by a rough count from the net moment, may have their d level partly filled. Uniform strains that split it led to no clearly lower state, but no run started from a Jahn–Teller distortion that alternates from ion to ion. So r²SCAN+rVV10 could have missed a gap that needs such a distortion, or an order of the orbitals or charges."]}, "run_times": {"relaxation_and_ground_state": ["The learned potential PET-MAD, first guess at the structure, which DFT may not use (11 atoms): 24 s on 4 vCPUs (AMD EPYC).", "r²SCAN+rVV10 single point, 4 runs (11 atoms): from 10 s (49 k-points, spin-polarised) to 14 s (128 k-points, spin-polarised, light settings) on 4 vCPUs (Intel Xeon), summing to 46 s.", "r²SCAN+rVV10 single point, 16 runs (spin-polarised, light settings): from 6 s (11 atoms, 169 k-points) to 61 s (44 atoms, 100 k-points) on 16 vCPUs, summing to 4.1 min.", "r²SCAN+rVV10 relaxation, 3 runs (spin-polarised): from 16 s (11 atoms, 392 k-points, 2 steps) to 27 s (11 atoms, 196 k-points, 6 steps) on 16 vCPUs (Intel Xeon), summing to 62 s.", "r²SCAN+rVV10 single point with band energies, 2 runs (11 atoms, 392 k-points, spin-polarised): 15 s (bands at 3 k-points) and 30 s (bands at 148 k-points) on 16 vCPUs (Intel Xeon).", "Together these used 99 vCPU-minutes."]}}